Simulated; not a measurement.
{"formula": "CaGa2As2", "space_group": "R-3m", "property": "vacancy", "of": {"defect": "Ca vacancy", "charge": 0}, "method": {"name": "r²SCAN supercell, relaxed in a fixed cell", "program": "dft", "known_error": "In 25 pure metals the vacancy's energy was 0.3 eV from the measured one on average and up to 1.1 eV off, and five vacancies other than O's in compounds with a gap were 0.2 to 1.1 eV too low; no alloy or metallic compound was checked, and of magnetic compounds only two oxides, whose O vacancies were 0.3 and 0.9 eV too high."}, "notes": ["Only the neutral defect was calculated, though in a crystal with a gap a charged one may cost less."], "caution": "The crystal's structure or ground state is in some doubt; see the notes after the results.", "values": {"formation_energy_with_its_atom_put_in_its_element_eV": null, "element_as": null, "change_of_net_moment_muB": null}, "structure": {"cell": {"a": 3.987, "c": 24.966}, "sites": [["Ca", "3a", 0, 0, 0], ["Ga", "6c", 0, 0, 0.4513], ["As", "6c", 0, 0, 0.2564]], "relaxed_in": "r²SCAN", "starting_structure": "a calculated one from the Materials Project"}, "ground_state": {"method": "r²SCAN", "program": "dft", "energy_above_hull_meV_per_atom": 0, "magnetic_order": "none"}, "notes_on_the_results": {"notes": ["Its energy isn't settled. The electrons or holes that it frees crowd the bands of so small a supercell, which can make its energy far too high. In a supercell of 60 atoms that repeats every 11.8 Å, the calculation gave 1.73 eV for the vacancy, against fcc Ca (space group Fm-3m). That is after 1.28 eV was taken off, by an estimate, for electrons or holes that crowd the bands. A lone vacancy's energy in this crystal may be very different, so nothing here counts as a value. A learned potential (PET-OMat) gave DFT its first guess. Two further starting structures for DFT had a new bond between two of the vacancy's anions. Those gave no clearly lower form.", "The remaining notes are on the crystal's structure and ground state.", "In r²SCAN, a gap as narrow as this crystal's is often half the real one, or less."]}, "run_times": {"this_property": ["The learned potential PET-OMat, relaxations of a supercell with a vacancy (59 atoms, 1 defect position): 32 s on 16 vCPUs (AMD EPYC).", "r²SCAN relaxation in a fixed cell, 4 runs (8 k-points): from 24 s (59 atoms, 5 steps) to 45 s (59 atoms, 8 steps) on 16 vCPUs (AMD EPYC), summing to 2.2 min.", "r²SCAN single point, 8 runs (59 atoms): from 17 s (8 k-points) to 70 s (8 k-points, spin-polarised) on 16 vCPUs (AMD EPYC), summing to 6.2 min.", "r²SCAN single point, 2 runs (5 atoms): 5 s (96 k-points) and 11 s (432 k-points) on 4 vCPUs (Intel Xeon).", "Together these used 2.4 vCPU-hours.", "Its runs, timed or not, include those on the perfect crystal, but not any shared ones behind its element's energy."]}}